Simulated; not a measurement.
{"formula": "LiSrIrH6", "space_group": "F-43m", "property": "Bader charges", "method": {"name": "r²SCAN, with Bader's analysis of the density", "program": "our DFT code", "known_error": "In our tests on over 100 crystals, our DFT code's and VASP's mean charges of an element differed by 0.01 e in the median, and by about 0.3 e at most, in perchlorates, where our DFT code's match a calculation with all the electrons."}, "notes": ["A Bader charge is not an oxidation state: in a salt it's usually smaller, and in an alloy it also counts how the atoms share the space.", "Our own script averages the atoms' charges, and gives any maximum of the density on a bond between two like atoms of a non-metal or metalloid to those atoms.", "The values leave out spin–orbit coupling.", "The remaining notes are on the crystal's structure and ground state.", "The gap in r²SCAN is typically 20 to 30% too narrow, by our tests.", "With spin–orbit coupling a gap in r²SCAN is usually too narrow, so it needn't be nearer the real one than the gap without."], "structure": {"cell": {"a": 7.313}, "sites": [["Li", "4a", 0, 0, 0], ["Sr", "4b", 0.5, 0.5, 0.5], ["Ir", "4c", 0.25, 0.25, 0.25], ["H", "24g", 0.0219, 0.25, 0.25]], "relaxed_in": "r²SCAN", "starting_structure": "a calculated one, made by putting other elements into a structure from the Materials Project or the Crystallography Open Database and relaxing it with the learned potential PET-OMat"}, "values": {"mean_charges_e": {"Li": 0.92, "Sr": 1.53, "Ir": -0.08, "H": -0.39}, "mean_basin_volumes_Å3": {"Li": 4.4, "Sr": 17.4, "Ir": 20.9, "H": 9.2}}, "ground_state": {"method": "r²SCAN", "program": "our DFT code", "energy_above_hull_meV_per_atom": 0, "magnetic_order": "none"}, "run_times": {"this_property": ["Our DFT code, r²SCAN single point with Bader charges (9 atoms, 7×7×7 k-mesh): 4 s on 4 vCPUs (AMD EPYC)."]}}